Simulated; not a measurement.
{"formula": "Ba2Au6GaGe", "space_group": "Immm", "property": "electric field gradients and quadrupole couplings", "method": {"name": "r²SCAN", "program": "dft", "known_error": "These runs use's own PAW data, which differ from the ground state's."}, "notes": ["The gradients are for atoms at rest. Vzz is the tensor's principal value of largest size. A coupling is the size of eQVzz/h, for the isotope's tabulated quadrupole moment Q (Stone, IAEA, INDC(NDS)-0833, 2021). A site's number counts its element's sites in the structure's order.", "Spin–orbit coupling is left out, which can move the gradients at and beside Au. In our tests it moved some heavy elements' by next to nothing, and Bi's in Bi₂Se₃ by over half."], "caution": "Some of these results are doubtful; see the notes after them.", "structure": {"cell": {"a": 7.004, "b": 7.019, "c": 10.23}, "sites": [["Ba", "4i", 0, 0, 0.2121], ["Au", "4j", 0.5, 0, 0.2494], ["Au", "8n", 0.2977, 0.2962, 0], ["Ga", "2b", 0, 0.5, 0.5], ["Ge", "2d", 0.5, 0, 0.5]], "relaxed_in": "r²SCAN", "starting_structure": "a calculated one from the Alexandria database"}, "values": {"sites": {"Ba": {"Vzz_1e21_V_per_m2": -0.77, "asymmetry": 0.37, "isotope": "137Ba", "quadrupole_coupling_size_MHz": 4.42, "highest_NQR_line_MHz": 2.26}, "Au1": {"Vzz_1e21_V_per_m2": -29.2, "asymmetry": 0.0, "Vzz_axis": "along c (along its bonds to Ga and Ge)", "isotope": "197Au", "quadrupole_coupling_size_MHz": 386, "highest_NQR_line_MHz": 193}, "Au2": {"Vzz_1e21_V_per_m2": -26.9, "asymmetry": 0.89, "Vzz_axis": "towards a neighbouring Ge", "isotope": "197Au", "quadrupole_coupling_size_MHz": 356, "highest_NQR_line_MHz": 200}, "Ga": {"Vzz_1e21_V_per_m2": -3.9, "asymmetry": 0.4, "isotope": "69Ga", "quadrupole_coupling_size_MHz": 16.1, "highest_NQR_line_MHz": 8.27}, "Ge": {"Vzz_1e21_V_per_m2": -2.73, "asymmetry": 0.34, "isotope": "73Ge", "quadrupole_coupling_size_MHz": 12.9, "highest_NQR_line_MHz": 2.14}}}, "ground_state": {"method": "r²SCAN", "program": "dft", "energy_above_hull_meV_per_atom": 85, "magnetic_order": "none"}, "notes_on_the_results": {"notes": ["By Löwdin's projections in the DFT code, Au1's d orbitals hold 9.71 electrons, and dxy + dx²−y² − (dxz + dyz)/2 − dz² is +0.10, with z along the axis of Vzz; Au2's d orbitals hold 9.69 electrons, and dxy + dx²−y² − (dxz + dyz)/2 − dz² is +0.11, with z along the axis of Vzz. These counts move charge from anions to cations, so they compare only between sites with like neighbours, and to about 0.03 electron. A positive imbalance makes Vzz more positive, but uneven p orbitals, which aren't counted, often outweigh it.", "The gradient at Au1 and Au2 is less sure than the known error says. Those of linear gold(I) were 11 to 38% too small, and those of square-planar gold(III) up to 1.9 mm/s off, most of all where the measured one is near zero.", "At Ba, Ga and Ge, a coarser mesh of k-points may change the gradient by up to a quarter, or by 0.04 × 10²¹ V/m² where it is small.", "Where the asymmetry is near 1, Vzz's sign and axis say little."]}, "run_times": {"this_property": ["r²SCAN single point with electric field gradients (10 atoms, 1,536 k-points): 2.1 min on 4 vCPUs (Intel Xeon).", "r²SCAN single point with electric field gradients on a coarser k-mesh as a check (10 atoms, 9×9×9 k-mesh): 57 s on 4 vCPUs (Intel Xeon).", "r²SCAN single point (10 atoms, 7×7×7 k-mesh): 55 s on 4 vCPUs (Intel Xeon).", "Together these used 16 vCPU-minutes."]}}